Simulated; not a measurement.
{"formula": "Sb2TeS2", "space_group": "R-3m", "property": "band gap under pressure", "method": {"name": "r²SCAN+rVV10, from cells of slightly less and more volume with the shape and atoms relaxed, at 0 K", "program": "dft", "known_error": "In our tests of r²SCAN on nine mostly stiff crystals without moments, the gap's dE/d ln V was on average 1.0 eV from the measured one and its dE/dP 7 meV per GPa, though a soft crystal's error per GPa can be many times that."}, "notes": ["Its molecules, chains or layers are only weakly bound to one another, so the modulus, and any slope per GPa, is rough.", "The slopes leave out spin–orbit coupling, which can change them.", "The remaining notes are on the crystal's structure and ground state.", "Without spin–orbit coupling, a narrow gap in r²SCAN+rVV10 of a compound of Sb, Te, Hg or Tl can be too wide as well as too narrow.", "With spin–orbit coupling a gap in r²SCAN+rVV10 is usually too narrow, so it needn't be nearer the real one than the gap without."], "caution": "The crystal's structure or ground state is in some doubt; see the notes after the results.", "values": {"gap_slope_with_pressure_meV_per_GPa": -71.4, "gap_slope_with_log_volume_eV": 2.21, "least_direct_gap_slope_with_log_volume_eV": 2.15, "hydrostatic_bulk_modulus_GPa": 30.9}, "structure": {"cell": {"a": 4.026, "c": 28.829}, "sites": [["Sb", "6c", 0, 0, 0.4063], ["Te", "3a", 0, 0, 0], ["S", "6c", 0, 0, 0.2137]], "relaxed_in": "r²SCAN+rVV10", "starting_structure": "a calculated one from the Alexandria database"}, "ground_state": {"method": "r²SCAN+rVV10", "program": "dft", "energy_above_hull_meV_per_atom": 109, "band_gap_eV": 0.9, "band_gap_with_spin_orbit_eV": 0.79, "magnetic_order": "none"}, "notes_on_the_results": {"notes": ["With 2% less and more volume (steps of 0.02 in ln V), and the shape and atoms relaxed, the pressure changes by +0.69 and −0.55 GPa, which is a bulk modulus of 30.9 GPa. Each 1% of volume changes a by 0.15% and c by 0.70%.", "The r²SCAN+rVV10 gap changes by −47 meV when squeezed and by +41 meV when stretched, so dE/d ln V is 2.21 eV and dE/dP is −71.4 meV per GPa.", "The least direct gap changes by −44 meV when squeezed and by +43 meV when stretched, so its dE/d ln V is 2.15 eV and its dE/dP is −69.6 meV per GPa.", "The remaining notes are on the crystal's structure and ground state.", "Another structure of this formula, one built by analogy with a form of Sb₂TeSe₂, in space group R3m, lies 65 meV per atom below the crystal."]}, "run_times": {"this_property": ["r²SCAN+rVV10 relaxation in a fixed cell, 7 runs (5 atoms, 392 k-points): from 5 s (1 step) to 9 s (4 steps) on 16 vCPUs (AMD EPYC), summing to 48 s.", "r²SCAN+rVV10 single point with band energies, 3 runs (5 atoms, 100 k-points): from 8 s (bands at 44 k-points) to 9 s (bands at 45 k-points) on 4 vCPUs (AMD EPYC), summing to 26 s.", "Together these used 15 vCPU-minutes."]}}